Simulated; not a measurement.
{"formula": "WCr", "space_group": "Imma", "property": "optical response and colour of a metal", "method": {"name": "r²SCAN", "program": "dft", "known_error": "In our tests on 21 metals, its reflectance near 633 nm missed the measured one by 4 percentage points in the median, but by 19 to 28 in copper, TiN and AuAl₂, and in an earlier test by 38 in VN."}, "notes": ["The spectrum is that of independent particles, without local fields or spin–orbit coupling. The free electrons' damping isn't calculated, but taken as 0.1 eV. The transitions between bands are smeared by 0.1 eV, and their lifetimes, which would smooth peaks and dips, are left out.", "A reflectance is a flat surface's at normal incidence, and the colour is that of its mirror reflection in daylight. They and ε are means over polarisations. The film is free-standing and has that mean ε, and the sunlight is AM1.5G. The sphere is far smaller than the wavelength, and a value for a range is a mean over photon energy.", "These are the figures of the magnetic order that is given, and can change much with that order. The plasma energy and colour can be far off if the moments are false.", "The lowest plasmon is taken as the first energy at which ε₁ rises through zero with an ε₂ under 2, or under 5 if that zero is sharp. The strongest peak of energy loss can lie far higher. Over 8 eV ε₁ often grazes zero, so the plasmon can be many eV wide, and another zero could have counted. Its energy hasn't been tested against measurement.", "The remaining notes are on the crystal's structure and ground state.", "r²SCAN puts the magnetic metals Cr, Fe and Co too low in energy beside many of their compounds, so one that has been made can seem unstable, most of all where that element is among its competing phases.", "r²SCAN can give a metal moments that are too large, or that the real one lacks, and can choose the wrong order."], "caution": "The crystal's structure or ground state is in some doubt; see the notes after the results.", "values": {"unscreened_plasma_energy_of_free_electrons_eV": 4.45, "least_unscreened_plasma_energy_over_polarisations_eV": 3.97, "polarisation_of_plasmon_and_onset": "along b", "lowest_plasmon_eV": 11.04, "interband_onset_eV": null, "reflectance_percent": {"450 nm": 60, "550 nm": 58, "633 nm": 59, "650 nm": 59}, "permittivity_at_633_nm": {"ε1": 4.8, "ε2": 32}, "interband_ε2": {"0.5 eV": 38, "0.75 eV": 36, "1 eV": 61, "1.25 eV": 58, "1.5 eV": 39, "2 eV": 32, "3 eV": 25, "5 eV": 18}, "colour_CIELAB": {"L*": 81, "a*": 1, "b*": -1, "C*": 1}, "sunlight_absorbed_by_an_opaque_piece_percent": 38, "daylight_through_a_10_nm_film_percent": 13, "width_of_hyperbolic_range_eV": 0.0, "absorption_of_a_small_sphere_in_water_um2_per_um3": {"400 to 700 nm": 8.6, "700 to 1350 nm": 3.0}, "mean_interband_ε2_from_800_to_2500_nm": 48}, "structure": {"cell": {"a": 3.036, "b": 4.277, "c": 8.588}, "sites": [["W", "4e", 0, 0.25, 0.1234], ["Cr", "4e", 0, 0.25, 0.625]], "relaxed_in": "r²SCAN", "starting_structure": "a calculated one from the Alexandria database"}, "ground_state": {"method": "r²SCAN", "program": "dft", "energy_above_hull_meV_per_atom": 183, "magnetic_order": "antiferromagnetic"}, "notes_on_the_results": {"notes": ["The free electrons' plasma energy is 4.45 eV (4.6 along a, 4.8 along b and 4.0 along c). The plasmon is given for light polarised along b, where the crystal conducts best. That polarisation's ε₁ first rises through zero at 0.68 eV, but with an ε₂ of 43 that is too damped to count as a plasmon. The lowest zero that is sharp, or has little loss, is the plasmon at 11.04 eV.", "Up to 8 eV, the mean ε₂ of the transitions between bands has a local peak of 72 at 1.1 eV. For light polarised along b, the ε₂ of the transitions between bands is already over 1 at 0.3 eV, the lowest energy that is looked at, so no onset is given. A clear window, in which it stays under 1 just above the plasmon, is looked for only where the plasmon lies under 5 eV.", "At 633 nm, depending on the polarisation, it reflects 60% along a, 57% along b and 60% along c, a contrast of 3 points.", "The absorption of a small sphere of it in water has no strong, clear peak between 0.5 and 5 eV, but rises to 29 μm² per μm³ by 5 eV. The sphere's plasmon needs ε₁ near −3.5 and a small ε₂.", "From 4.11 eV to 4.74 eV, ε₁ is negative for one polarisation and positive for another, and that is the widest of several such stretches. But to count as hyperbolic it has to be larger in size than ε₂ in both, and no such range is 0.05 eV wide. Within that stretch it comes nearest at 4.56 eV, where ε is −0.74 + 18i along a, −4.4 + 18i along b and 2.4 + 19i along c.", "The remaining notes are on the crystal's structure and ground state.", "Another structure of this formula, one from Alexandria in space group Pm-3m, lies 39 meV per atom below the crystal."]}, "run_times": {"this_property": ["r²SCAN single point with independent-particle optics (8 atoms, 800 k-points, 400-point k-mesh for the optics, 134 bands, k·p interpolation between the k-points, spin-polarised): 80 s on 16 vCPUs (Intel Xeon)."]}}